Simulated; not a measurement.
{"property": "core-level binding energies and their shifts (XPS)", "surface": "bare α-Al₂O₃(0001)", "species": "GaMe3 (trimethylgallium), after a reaction on the surface. It is split into CH3Ga (bonded to the surface's O) and 2 × CH3 (bonded to the surface's Al). Within the adsorbate 2 Ga–C bonds opened. Within the slab 2 Al–O bonds formed.", "structure_from": "r²SCAN+rVV10 in our DFT code relaxed it, after a search with a learned potential. That search was for the whole adsorbate and met this product on the way, so other products may lie lower, and the barrier to it wasn't calculated. In that functional it lies at -3.02 eV from the clean slab and the free adsorbate.", "series": ["Core levels of the products of the adsorption of compounds of Ga on bare α-Al₂O₃(0001), changing the ligands", "Core levels of the products of the adsorption of the compounds MMe3 on bare α-Al₂O₃(0001), changing the central atom M", "Core levels of the products of the adsorption of GaMe3 on bare oxides, changing the oxide", "Core levels of the products of the adsorption of GaMe3 on bare Al₂O₃, changing its form and face", "Core levels of the products of the adsorption of GaMe3 on α-Al₂O₃(0001), changing how the surface is ended"], "slab": "The slab was cut from the bulk crystal, with 4 Al–O₃–Al layers, of which the lowest is held. Its back is bare and relaxed. Here its cell has 56 Al, 84 O, Ga, 3 C and 9 H in all, on 1.37 nm², which makes 0.73 of the added species per nm².", "definition": "A binding energy is the energy that takes one electron out of that atom's core shell, with the other electrons relaxed and the nuclei held, as in the main line of an X-ray photoelectron spectrum (XPS). It counts from the clean face's vacuum level, with the substrate's own lines held where they are on the clean face, as spectra are aligned in practice. A measured spectrum counts from the sample's Fermi level, and so lies several eV lower, so it's the distances between the lines here, the substrate's included, that compare with one. A shift is this line less the other, so that a positive one is a higher binding energy. Its initial-state part is the change in the depth of the shell's Kohn–Sham level without a hole, and its final-state part is the rest, which is negative where the hole is better screened. Satellites, multiplets and vibrations are left out.", "method": "Plane-wave PAW DFT in VASP 6.6.1, in r²SCAN, HSE06 and PBEsol, all on that one structure, with a cutoff of 450 eV, real-space projectors, Gaussian smearing of 0.05 eV, the Γ point, and the Coulomb kernel cut off across the vacuum. The PAW files are Al_GW, O, Ga_d, C and H. Each energy is the difference of two self-consistent total energies, with and without the hole (ΔSCF). The hole is spherical and has no spin, and the rest of the core is frozen. The runs have no spin. The electron leaves the slab. Our own classical correction turns the thin slab, with a hole in every cell, into a thick solid with one hole. It treats the hole as a charge in a layered dielectric (after Komsa and Pasquarello, Phys. Rev. Lett. 110, 095505, 2013), whose permittivity is the slab's own answer to a field in r²SCAN. With a hole the bands' fillings are held, with few or no empty bands, so VASP's warnings of too few bands and of their order are expected. The energy is minimised until a step gains under 3 meV, or for at most 16 steps (twice, if those still gain over 30), in PBEsol from the ground state's orbitals, and then in each other functional from the last one's. That aims at the state which grows out of the ground state, though where the hole pulls an empty level down, electrons can drift into it. Charges are Bader's, from critic2, and count the hole's own. They're only a rough guide to a shift, since a hole makes its atom's basin swell, and the border between two atoms of one element moves easily. So a species' gain of Bader electrons overstates what the hole draws from the slab, most of all where its atom is bonded to the surface. A bond here is a distance within about 0.4 Å of the sum of two covalent radii.", "scale": "The calculation gives only differences, so each functional is made to match one measured line of each element, which no shift depends on: Ga 2p3/2 at 1116.4 eV from the Fermi level in gallium (as given by the X-Ray Data Booklet), with HSE06 made to match r²SCAN on GaMe3 gas instead; C 1s at 290.84 eV in CH4 gas (as given by Wang and Chong, 2025); O 1s at 539.9 eV in H2O gas (as given by Ozaki et al., 2016); Al 2p3/2 at 72.7 eV from the Fermi level in aluminium (as given by Preobrajenski et al., 2021), with HSE06 made to match r²SCAN on AlCl3 gas instead. ", "known_errors": "Our lab check was on OH, water and small molecules on oxides, half of them on TiO₂. r²SCAN missed 14 measured shifts between two lines of one element in one sample by 0.30 eV on average, or 11% of their mean size (HSE06 by 0.31 eV and PBEsol by 0.29 eV), and by 1.1 at most, and had the right sign in 14 of the 14 of 0.2 eV or more. It missed 4 distances between lines of unlike elements by 0.34 eV on average, or 0.16% (HSE06 by 0.26 eV and PBEsol by 0.53 eV), and by 0.5 at most. That met our own marks. It had no case like this one, with such a species on this sort of substrate, so these values' errors may be larger. The scale of Ga and Al is set in a metallic crystal, and carries over to other materials less well. On such scales r²SCAN's binding energies of gases were off from measurements by -0.1 to +0.1 eV for Sn, -1.2 to -0.3 eV for Ti, -1.1 to -0.3 eV for Cr, +0.3 to +0.4 eV for Fe and +0.2 to +0.9 eV for Co (at most 0.3%), and no other element was tested. A distance between such a line and another element's has that error too, and shifts between like compounds should be surer. On the molecules by which we chose the PAW files, r²SCAN's shifts differed on average from those of all-electron PySCF, whose whole core relaxes, by 0.04 eV for Ga (2%; 4 molecules; 0.29 eV in the final-state part alone), 0.05 eV for C (1%; 10 molecules; 0.03 eV in the final-state part alone), 0.03 eV for O (2%; 8 molecules; 0.05 eV in the final-state part alone) and 0.15 eV for Al (6%; 6 molecules; 0.09 eV in the final-state part alone). In tests on a few insulators and semiconductors, a line moved by 0.03 eV on average and 0.16 at most with the holes twice as far apart, at the same coverage (21 holes, in PBEsol); by 0.03 eV on average and 0.10 at most with a thicker slab (9 holes, in PBEsol); by 0.01 eV on average and 0.08 at most with a finer k-mesh (15 holes, in PBEsol); by 0.03 eV on average and 0.13 at most with a cutoff of 600 eV and exact projectors (9 holes, in r²SCAN). Between our thin slabs of one compound, the distance of the substrate's own lines from each other varies by up to about 0.4 eV (0.7 in SrTiO₃). No shift of a surface species from a free molecule was checked against measurements, and such a one also has the error of the face's vacuum level. The lines are for this coverage, and include the field of the species in the other cells. In three PBEsol tests outside metals, a quarter of the coverage moved a line by 0.14 to 0.37 eV, or 14 to 27% of the species' change to the vacuum level. A line also depends on its structure: bonds 0.02 Å shorter moved one molecule's Hf 4f by 0.22 eV.", "substrate": {"about": "Its own lines are of a hole on one atom near the clean slab's middle, which is only 3 Å under its outermost atoms, moved by their initial-state shifts to the mean of that element's atoms there.", "binding_energy_eV": {"Al 2p3/2": {"r²SCAN": 78.69, "HSE06": 78.57, "PBEsol": 78.47}, "O 1s": {"r²SCAN": 535.34, "HSE06": 535.24, "PBEsol": 535.46}}, "electronic_permittivity_in_the_slab's_middle_in_r²SCAN": 3.2, "change_of_the_vacuum_level_from_the_clean_face's_in_r²SCAN_eV": 0.48}, "lines": [{"line": "Ga 2p3/2", "atom": "Ga1", "which_is": "Ga in CH3Ga, bonded to C, and to 3 O of the surface", "atoms_like_it_with_itself": 1, "bond_lengths_ang": {"C": [1.92], "surface O": [1.91, 1.92, 1.96]}, "height_over_the_clean_face's_outermost_heavy_atom_ang": 1.1, "binding_energy_eV": {"r²SCAN": 1122.92, "HSE06": 1122.97, "PBEsol": 1122.76}, "shifts": [{"from": "free GaMe3's Ga bonded to 3 C", "eV": {"r²SCAN": -0.24, "HSE06": -0.18, "PBEsol": -0.31}, "initial-state_part_in_r²SCAN_eV": 0.54, "final-state_part_in_r²SCAN_eV": -0.78}], "in_r²SCAN": {"bader_charge_without_and_with_the_hole_e": [1.62, 1.95], "species'_gain_of_bader_electrons_with_the_hole": 0.33, "correction_for_the_hole's_images_already_included_eV": 2.37}}, {"line": "C 1s", "atom": "C2", "which_is": "C in CH3, bonded to 3 H, and to Al of the surface", "atoms_like_it_with_itself": 2, "bond_lengths_ang": {"H": [1.09, 1.09, 1.1], "surface Al": [1.96]}, "height_over_the_clean_face's_outermost_heavy_atom_ang": 2.5, "binding_energy_eV": {"r²SCAN": 287.83, "HSE06": 287.85, "PBEsol": 287.97}, "shifts": [{"from": "free GaMe3's C bonded to 3 H and Ga", "eV": {"r²SCAN": -1.75, "HSE06": -1.74, "PBEsol": -1.7}, "initial-state_part_in_r²SCAN_eV": -1.06, "final-state_part_in_r²SCAN_eV": -0.69}], "in_r²SCAN": {"bader_charge_without_and_with_the_hole_e": [-0.69, -1.34], "species'_gain_of_bader_electrons_with_the_hole": 0.18, "range_of_the_like_atoms'_initial-state_shifts_from_this_one_eV": [0.0, 0.08], "correction_for_the_hole's_images_already_included_eV": 2.55}}, {"line": "C 1s", "atom": "C3", "which_is": "C in CH3Ga, bonded to 3 H and Ga", "atoms_like_it_with_itself": 1, "bond_lengths_ang": {"H": [1.09, 1.09, 1.09], "Ga": [1.92]}, "height_over_the_clean_face's_outermost_heavy_atom_ang": 3.0, "binding_energy_eV": {"r²SCAN": 289.11, "HSE06": 289.12, "PBEsol": 289.21}, "shifts": [{"from": "free GaMe3's C bonded to 3 H and Ga", "eV": {"r²SCAN": -0.47, "HSE06": -0.48, "PBEsol": -0.47}, "initial-state_part_in_r²SCAN_eV": 0.5, "final-state_part_in_r²SCAN_eV": -0.97}], "in_r²SCAN": {"bader_charge_without_and_with_the_hole_e": [-0.37, -1.21], "species'_gain_of_bader_electrons_with_the_hole": 0.22, "correction_for_the_hole's_images_already_included_eV": 2.56}}, {"line": "O 1s", "atom": "O4", "which_is": "surface O bonded to 3 Al, and to Ga of the species", "atoms_like_it_with_itself": 3, "bond_lengths_ang": {"Al": [1.87, 1.89, 2.03], "species Ga": [1.96]}, "height_over_the_clean_face's_outermost_heavy_atom_ang": 0.0, "binding_energy_eV": {"r²SCAN": 535.97, "HSE06": 535.89, "PBEsol": 536.08}, "shifts": [{"from": "the substrate's own line", "eV": {"r²SCAN": 0.63, "HSE06": 0.66, "PBEsol": 0.61}, "initial-state_part_in_r²SCAN_eV": 0.72, "final-state_part_in_r²SCAN_eV": -0.09}], "in_r²SCAN": {"bader_charge_without_and_with_the_hole_e": [-1.58, -0.94], "range_of_the_like_atoms'_initial-state_shifts_from_this_one_eV": [-0.08, 0.03], "correction_for_the_hole's_images_already_included_eV": 2.26}}, {"line": "Al 2p3/2", "atom": "Al5", "which_is": "surface Al bonded to 3 O, and to C of the species", "atoms_like_it_with_itself": 2, "bond_lengths_ang": {"O": [1.73, 1.75, 1.87], "species C": [1.96]}, "height_over_the_clean_face's_outermost_heavy_atom_ang": 0.5, "binding_energy_eV": {"r²SCAN": 77.6, "HSE06": 77.53, "PBEsol": 77.55}, "shifts": [{"from": "the substrate's own line", "eV": {"r²SCAN": -1.09, "HSE06": -1.05, "PBEsol": -0.93}, "initial-state_part_in_r²SCAN_eV": -1.36, "final-state_part_in_r²SCAN_eV": 0.27}], "in_r²SCAN": {"bader_charge_without_and_with_the_hole_e": [2.43, 2.79], "correction_for_the_hole's_images_already_included_eV": 2.31}}, {"line": "O 1s", "atom": "O6", "which_is": "surface O bonded to 5 Al", "atoms_like_it_with_itself": 2, "bond_lengths_ang": {"Al": [1.87, 1.96, 2.04, 2.1, 2.11]}, "height_over_the_clean_face's_outermost_heavy_atom_ang": -2.2, "binding_energy_eV": {"r²SCAN": 535.74, "HSE06": 535.64, "PBEsol": 535.85}, "shifts": [{"from": "the substrate's own line", "eV": {"r²SCAN": 0.4, "HSE06": 0.4, "PBEsol": 0.39}, "initial-state_part_in_r²SCAN_eV": 0.44, "final-state_part_in_r²SCAN_eV": -0.04}], "in_r²SCAN": {"bader_charge_without_and_with_the_hole_e": [-1.7, -0.99], "range_of_the_like_atoms'_initial-state_shifts_from_this_one_eV": [0.0, 0.09], "correction_for_the_hole's_images_already_included_eV": 2.1}}, {"line": "Al 2p3/2", "atom": "Al7", "which_is": "surface Al bonded to 5 O", "atoms_like_it_with_itself": 1, "bond_lengths_ang": {"O": [1.72, 1.73, 1.79, 2.11, 2.12]}, "height_over_the_clean_face's_outermost_heavy_atom_ang": -0.7, "binding_energy_eV": {"r²SCAN": 78.63, "HSE06": 78.54, "PBEsol": 78.43}, "shifts": [{"from": "the substrate's own line", "eV": {"r²SCAN": -0.07, "HSE06": -0.04, "PBEsol": -0.04}, "initial-state_part_in_r²SCAN_eV": -0.23, "final-state_part_in_r²SCAN_eV": 0.16}], "in_r²SCAN": {"bader_charge_without_and_with_the_hole_e": [2.48, 2.92], "correction_for_the_hole's_images_already_included_eV": 2.16}}], "agreement_of_the_functionals": {"shifts_whose_sign_they_agree_on": 6, "shifts_whose_sign_they_disagree_on": 0, "other_shifts_within_0.1_eV_of_zero_in_one_or_more": 1, "their_mean_span": "0.06 eV, or 9% of the shifts' mean size"}, "clean_face's_top_atoms'_binding_energies_in_r²SCAN_eV": ["Al bonded to 3 O, 0.0 Å deep: 79.04", "O bonded to 3 Al, 0.1 Å deep: 535.48", "Al bonded to 6 O, 1.0 Å deep: 78.19", "Al bonded to 6 O, 1.3 Å deep: 78.65"], "structure": {"about": "In Å, with z along the outward normal. The atoms with lines are numbered, and the rest of the species and the slab's nearest atoms follow.", "cell_ang": [[12.576, 0.0, 0.0], [-6.288, 10.891, 0.0], [0.0, 0.0, 21.0]], "atoms": ["Ga1 0.00 0.00 0.00", "C2 -1.89 2.30 1.38", "C3 -0.24 -0.61 1.80", "O4 -0.29 1.54 -1.18", "Al5 2.82 0.71 -0.60", "O6 -0.68 -3.97 -3.35", "Al7 -0.93 -2.53 -1.83", "H -2.60 3.08 1.68", "H -0.93 2.57 1.83", "H -2.23 1.38 1.87", "H -0.04 0.17 2.53", "H 0.44 -1.44 1.96", "H -1.27 -0.96 1.90", "C 2.75 0.79 1.36", "H 3.69 1.28 1.64", "H 1.95 1.40 1.79", "H 2.74 -0.18 1.87", "O -2.21 -3.54 -1.29", "O 4.25 0.07 -1.33", "O 0.66 -3.00 -1.32", "O 2.41 2.24 -1.35", "O -1.11 -0.83 -1.33", "Al -0.90 -2.46 -4.43", "O 1.41 -0.34 -1.23", "Al -1.90 2.28 -0.57", "Al 0.89 2.68 -2.11", "Al 0.93 -4.53 -2.39", "Al -0.02 0.18 -2.66", "Al -1.83 -5.09 -2.09", "Al -1.83 -5.07 -4.71", "O -2.30 -1.88 -3.31", "O 0.35 -1.47 -3.41", "O -0.27 -5.48 -1.28", "O -3.20 -4.59 -3.43", "O -1.51 -6.48 -3.42", "O -2.01 -3.44 -5.62", "O 1.16 1.28 -3.47", "O 0.50 -2.92 -5.63", "O -0.49 3.17 -3.41", "Al -3.62 -3.01 -2.37", "O 0.49 4.20 -1.25"]}, "run_times": ["the ground state of a slab in VASP, in PBEsol and then r²SCAN and then HSE06, with its answer to a field (153 atoms): 2,239 s on 16 vCPUs (Intel Xeon).", "a core hole of a slab in VASP, in PBEsol and then r²SCAN and then HSE06, 7 runs (153 atoms): 727 to 1,160 s each on 16 vCPUs (AMD EPYC, Intel Xeon)."]}